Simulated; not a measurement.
{"formula": "BaSrMgSi2O7", "space_group": "P2_1", "property": "point defect", "of": {"defect": "Al on Mg's site"}, "method": {"name": "DD-RSH-CAM supercell at one k-point, with the atoms held where r²SCAN left them after a search in PBEsol, and corrected for its size", "program": "VASP 6.6.1, with our DFT code for the band gap and the permittivities, and pydefect 0.10.1 for the correction", "known_error": "Seventeen donors' levels were 0.19 eV from measured ones on average, but the six deeper than 0.1 eV were 0.4 off and the worst 1.7."}, "notes": ["Charges from +1 to −1 were calculated, in a supercell of 48 atoms whose images lie 9.6 Å apart. There, at one mean-value k-point, away from Γ, VASP relaxed ten defect structures with PBEsol, and then, with r²SCAN, the best at each charge that the defect held. A relaxation stops, often at its first step in the second functional, once it is predicted to gain under 4 meV more in the first or 8 meV in the second, and that gain is counted. One that runs out of steps may have up to 50 meV left. The size correction (after Kumagai and Oba) uses a static permittivity of 7.1 to 8.4 by axis.", "Only the nearest neighbours are listed, so longer bonds may be left out.", "In our tests on nine oxides of Zn, Cd or main-group metals, DD-RSH-CAM's gap was always wider than the measured one, by 0.7 eV on average. So this gap may be too wide, and levels may lie nearer one edge or both than is given.", "The remaining notes are on the crystal's structure and ground state.", "The gap in r²SCAN is typically 20 to 30% too narrow, by our tests."], "values": {"host_band_gap_eV": 8.62, "stable_charges": [1, -1], "transition_levels": [{"charges": "+1/-1", "above_valence_band_eV": 7.73, "below_conduction_band_eV": 0.89}]}, "structure": {"cell": {"a": 5.275, "b": 8.122, "c": 8.126, "beta": 90.91}, "sites": [["Ba", "2a", 0.0131, 0, 0.0881], ["Sr", "2a", 0.0042, 0.6662, 0.4162], ["Mg", "2a", 0.4979, 0.8335, 0.747], ["Si", "2a", 0.4446, 0.4708, 0.6016], ["Si", "2a", 0.4562, 0.1952, 0.8767], ["O", "2a", 0.2397, 0.6911, 0.1273], ["O", "2a", 0.2513, 0.9727, 0.4045], ["O", "2a", 0.2953, 0.4111, 0.4347], ["O", "2a", 0.3109, 0.0274, 0.8189], ["O", "2a", 0.3122, 0.642, 0.6613], ["O", "2a", 0.3357, 0.2551, 0.0503], ["O", "2a", 0.3492, 0.3333, 0.7404]], "relaxed_in": "r²SCAN", "starting_structure": "a calculated one from the Materials Project"}, "ground_state": {"method": "r²SCAN", "program": "our DFT code", "energy_above_hull_meV_per_atom": 1, "magnetic_order": "none"}, "notes_on_the_results": {"notes": ["VASP then ran DD-RSH-CAM on two of the defect's structures and on the perfect cell, with the atoms held. Those are the states that were stable in r²SCAN or might become so, and the hybrid hasn't tested any other charge. The valence-band top is the perfect cell's highest level, moved by r²SCAN's step from its k-point to the true top, and the gap of 8.6 eV is DD-RSH-CAM's by our DFT code. DD-RSH-CAM's share of exact exchange falls from 100% at short range to 36% at long range, which is the inverse of the crystal's electronic permittivity, and is half way between at 0.3 Å.", "As the Fermi level rises through the gap, the defect's charge goes from +1 to −1. (+1/−1) lies 7.73 eV above the valence-band top and 0.89 eV below the conduction-band bottom. It takes more than one electron at once (negative U), and there the charge 0 lies 0.79 eV higher by a hydrogen-like estimate.", "Counting from the valence-band top, the study from r²SCAN's energies, in HSE06's gap of 6.3 eV, has (+1/−1) at 6.04 eV. That puts (+1/−1) 0.26 eV below HSE06's conduction-band bottom.", "At a charge of +1, it has 4 O at 1.78 Å, where Mg had 4 O at 1.96 Å. At a charge of −1, it has 4 O at 1.89 to 1.97 Å, where Mg had 4 O at 1.96 Å, and lies 0.5 Å off the site, and one O atom has moved 1.0 Å off its site."]}, "run_times": {"this_property": ["Our DFT code, r²SCAN DFPT permittivity and Born charges with their ground state (24 atoms, 24 k-points, further k-points of its own for the field's response): 26 s on 16 vCPUs (AMD EPYC).", "Our DFT code, RPA@r²SCAN dielectric matrix at one q-point with its ground state (24 atoms, 2 k-points, 1,452 empty bands, 150 eV screening cutoff): 46 s on 16 vCPUs (Intel Xeon).", "Our DFT code, DD-RSH-CAM single point (24 atoms, 16 k-points): 1.9 min on 16 vCPUs (Intel Xeon).", "Our DFT code, r²SCAN single point (24 atoms, 24 k-points): 21 s on 4 vCPUs (Intel Xeon).", "Our DFT code, HSE06 single point (24 atoms, 16 k-points): 82 s on 16 vCPUs (Intel Xeon).", "Our DFT code, r²SCAN single point with band energies (24 atoms, 54 k-points, bands at 4 k-points): 32 s on 4 vCPUs (Intel Xeon).", "Our DFT code, r²SCAN DFPT Γ-point phonons, permittivity and Born charges with their ground state (24 atoms, 24 k-points, further k-points of its own for the field's response): 59 s on 16 vCPUs (AMD EPYC).", "pydefect, finite-size charge corrections, 11 runs: 2 s each on 4 vCPUs, summing to 22 s.", "Its runs, timed or not, include those on the perfect crystal, and the semilocal search for the defect's structures."]}}